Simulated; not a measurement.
{"step": "Si–Si + NH₃ → Si–NH₂ + H–Si", "site": "one of the stack's own Si–Si bonds", "place": "1.6 Å into the Si from interface 1, Si(001) under SiO₂", "stack": "SiO₂ on Si(001) (model 3)", "series": ["the reactions of one bond (at Si89–Si104, one of the stack's own Si–Si bonds) in a stack of SiO₂ on Si(001) (model 3), by the reagent"], "model": "The clean cell has 208 atoms and is 10.9 × 10.9 Å in the plane. It repeats 18 Å of Si and 12 Å of amorphous SiO₂, with no vacuum. In the plane the Si has r²SCAN's lattice constant (a = 5.444 Å). The film is one small, fully bonded network of about 2.2 g/cm³, which stands in for the glass. The channel's atoms with one, two and three bonds to O number 2, 5 and 2 at interface 1, and 2, 5 and 0 at interface 2. The cell is one of 48 networks that were annealed by switching bonds under a model of springs, with six H atoms on chosen sorts of site. The learned potential PET-MAD relaxed the lowest, and r²SCAN chose among eight for a low energy, a clean gap, a small field in the channel and a usual density. The cell was aged until 47 anneals and pushes with PET-MAD proposed nothing that r²SCAN put 0.01 eV lower. r²SCAN then relaxed its atoms and its period. A real interface has many local structures, and this is only one. The disorder of so small a cell leaves a built-in field of about 0.5 V/nm in the film, in HSE06, which shifts its levels with depth.", "method": "Plane-wave PAW DFT in our DFT code, with waves that fade out about a cutoff of 510 eV and end at 561, the one k-point (¼, ¼, ¼) and 0.01 eV of Gaussian smearing. A model of springs sketched routes for this step, with its possible partners and the sides from which they meet. A learned potential followed those, and proposed 2 routes. The meta-GGA r²SCAN took a single point at each one's top, and relaxed the ends of each, with all atoms free in a fixed lattice. It ran a climbing-image nudged elastic band of five inner images on 1 of them. That path dipped under an end, so it was run again from the dip. The screened hybrid HSE06 then relaxed that route's ends and band again. The values in the double range-separated hybrid HISS are single points on HSE06's structures. The values in r²SCAN+rVV10 and the GGA RPBE are single points on r²SCAN's structures. The periodic images of each stage's fitted dipole are removed by this study's own model of layered dielectrics. Every functional's start, top and end were solved with a search for lower electronic states. This is one step at one site of one model, and another mechanism can be lower. The energies have no vibrations, tunnelling or temperature.", "known_errors": "Against 10 measured activation energies of H₂'s reaction with dangling bonds and of the H's loss, with zero-point terms, HSE06 was 0.35 eV off on average (16% of their size). That missed our marks, but beat predicting no change between like cases. The others' mean misses were: HISS 0.36 eV (17%), r²SCAN 0.39 eV (18%). At the Si and Ge of a channel, its barriers counted from H₂ in the gas were on average 0.33 eV too low (21%), and its energies to free an H atom 0.48 eV too high (18%). Some of the measured barriers count from H₂ dissolved in the oxide, which could move that first error by 0.1 eV (6%) either way. Those are all in Si, SiGe, SiC or SiO₂, and no other material's, passivant's or step's energy was checked. In 162 cases drawn at random, a wider search from another seed found a top over 0.1 eV lower in r²SCAN for 11, by up to 1.05 eV (65% of its barrier). In 124 cases, VASP's r²SCAN barrier on the same structures differed by 0.01 eV on average (0.9%).", "notes": ["In r²SCAN the path passes a well of at least 0.26 eV, so it is more than one step, and only one of its tops was climbed."], "conventions": "The reaction energy is the end's less the start's. Each is this route's own local minimum, with the reactants or the products side by side, and their lowest form can lie well under it. Atoms keep their numbers in the clean stack, but for added ones and the site's own H, which follow those, and z runs across the layers. Each near atom is given in one periodic image, so a bond may cross the cell's edge. An IAO charge is an atom's charge in our DFT code's intrinsic atomic orbitals.", "bonds_in_HSE06": {"broken": ["Si89–Si104", "N209–H212"], "formed": ["Si89–H212", "Si104–N209"]}, "barrier_eV": {"HSE06": 2.8, "HISS": 2.99, "r²SCAN": 2.77, "r²SCAN+rVV10": 2.75, "RPBE": 2.75}, "reverse_barrier_eV": {"HSE06": 1.68, "HISS": 1.89, "r²SCAN": 1.69, "r²SCAN+rVV10": 1.68, "RPBE": 1.5}, "reaction_energy_eV": {"HSE06": 1.12, "HISS": 1.1, "r²SCAN": 1.07, "r²SCAN+rVV10": 1.07, "RPBE": 1.25}, "eV over the neutral site alone and NH₃ in the gas": {"start": {"HSE06": 0.2, "HISS": 0.13, "r²SCAN": -0.05, "r²SCAN+rVV10": -0.3, "RPBE": 0.68}, "top": {"HSE06": 3.0, "HISS": 3.12, "r²SCAN": 2.72, "r²SCAN+rVV10": 2.45, "RPBE": 3.43}, "end": {"HSE06": 1.32, "HISS": 1.23, "r²SCAN": 1.03, "r²SCAN+rVV10": 0.77, "RPBE": 1.92}}, "agreement_of_the_functionals": {"spread_of_the_barrier": "0.24 eV, or 9% of HSE06's barrier", "all_give_the_reaction_energy_one_sign": true}, "paths": {"HSE06": {"distance_along_it_angstrom": [0.0, 2.5, 5.66, 7.48, 10.55, 14.76, 16.6], "uncorrected_energy_eV": [0.0, 0.48, 0.5, 0.44, 0.68, 2.81, 1.12], "lengths_angstrom": {"Si89–Si104": [2.34, 2.34, 2.33, 2.33, 2.35, 3.32, 3.23], "Si89–H212": [6.09, 5.77, 5.12, 4.92, 3.1, 1.69, 1.49], "Si104–N209": [5.32, 4.73, 4.68, 4.69, 3.52, 1.77, 1.71], "N209–H212": [1.01, 1.01, 1.01, 1.01, 1.01, 1.24, 2.4]}}, "r²SCAN": {"distance_along_it_angstrom": [0.0, 2.57, 3.79, 6.33, 9.18, 13.33, 15.18], "uncorrected_energy_eV": [0.0, 0.46, 0.4, 0.19, 0.7, 2.77, 1.07], "lengths_angstrom": {"Si89–Si104": [2.34, 2.34, 2.34, 2.34, 2.35, 3.32, 3.23], "Si89–H212": [6.1, 4.32, 3.98, 4.99, 3.1, 1.71, 1.49], "Si104–N209": [5.29, 4.56, 4.64, 4.46, 3.5, 1.78, 1.71], "N209–H212": [1.01, 1.0, 1.01, 1.01, 1.01, 1.23, 2.38]}}}, "hydrogen's_vibrations_in_r²SCAN": {"moving_atoms_with_all_others_held": ["H212"], "harmonic_modes_per_cm": {"start": [922, 1220, 3437], "top": ["963i", 1265, 1458], "end": [679, 919, 2095]}, "zero_point_energy_to_add_eV": {"barrier": {"H": -0.177, "D": -0.125}, "reverse_barrier": {"H": -0.06, "D": -0.043}, "reaction_energy": {"H": -0.117, "D": -0.083}}}, "rates": {"about": "Estimates as (kT/h) exp(−barrier/kT), with any zero-point term above, and with no entropy or tunnelling. They are for atoms that already lie as at that end, so the supply of a reactant isn't in them. A barrier under 0.15 eV has none, nor has a path with no top between its ends, or an end that is held or that lies over a dip. The isotope ratio is from the harmonic partition functions of the modes above. An error of 0.1 eV is a factor of 18 at 125 °C, and of 6 at 400 °C.", "forward at 125 °C": {"log10_per_second": {"HSE06": -20.3, "HISS": -22.7, "r²SCAN": -19.9, "r²SCAN+rVV10": -19.7, "RPBE": -19.7}, "spread_in_decades": 3.0, "rate_over_that_with_D_for_every_moving_H": 4.7}, "forward at 400 °C": {"log10_per_second": {"HSE06": -6.5, "HISS": -7.9, "r²SCAN": -6.3, "r²SCAN+rVV10": -6.1, "RPBE": -6.1}, "spread_in_decades": 1.8, "rate_over_that_with_D_for_every_moving_H": 2.6}, "reverse at 125 °C": {"log10_per_second": {"HSE06": -7.6, "HISS": -10.2, "r²SCAN": -7.7, "r²SCAN+rVV10": -7.6, "RPBE": -5.3}, "spread_in_decades": 4.9, "rate_over_that_with_D_for_every_moving_H": 1.9}, "reverse at 400 °C": {"log10_per_second": {"HSE06": 1.0, "HISS": -0.6, "r²SCAN": 0.9, "r²SCAN+rVV10": 1.0, "RPBE": 2.4}, "spread_in_decades": 3.0, "rate_over_that_with_D_for_every_moving_H": 1.6}}, "electrons_in_HSE06": {"gap of Si, eV": 1.13, "start": {"iao_charges": {"N209": -0.83, "H210": 0.3, "H211": 0.3, "H212": 0.3, "Si89": 0.47, "Si104": 1.03}, "localised orbitals over the valence edge of Si": [{"eV": -2.87, "spin": "both", "filling": 1.0, "largest_shares": {"N209": 0.24}}]}, "top": {"iao_charges": {"N209": -0.8, "H210": 0.32, "H211": 0.32, "H212": 0.16, "Si89": 0.23, "Si104": 1.35}, "localised orbitals over the valence edge of Si": [{"eV": 0.32, "spin": "both", "filling": 1.0, "largest_shares": {"Si89": 0.23, "H212": 0.15, "N209": 0.08, "Si83": 0.07}}]}, "end": {"iao_charges": {"N209": -0.94, "H210": 0.3, "H211": 0.29, "H212": -0.17, "Si89": 0.67, "Si104": 1.34}}}, "ends_in_HSE06": {"start": [{"atom": "N209", "bonds_angstrom": {"H211": 1.01, "H212": 1.011, "H210": 1.012}, "bond_angles_degrees": [105.2, 106.5, 107.3]}, {"atom": "H210", "bonds_angstrom": {"N209": 1.012}}, {"atom": "H211", "bonds_angstrom": {"N209": 1.01}}, {"atom": "H212", "bonds_angstrom": {"N209": 1.011}}, {"atom": "Si89", "bonds_angstrom": {"O107": 1.637, "Si83": 2.32, "Si104": 2.337, "Si86": 2.339}, "bond_angles_degrees": [101.7, 103.2, 106.1, 111.6, 112.7, 120.2]}, {"atom": "Si104", "bonds_angstrom": {"O196": 1.639, "O144": 1.646, "Si96": 2.302, "Si89": 2.337}, "bond_angles_degrees": [105.7, 106.9, 107.0, 107.9, 110.8, 118.4]}], "end": [{"atom": "N209", "bonds_angstrom": {"H211": 1.001, "H210": 1.008, "Si104": 1.708}, "bond_angles_degrees": [106.3, 115.4, 124.7]}, {"atom": "H210", "bonds_angstrom": {"N209": 1.008}}, {"atom": "H211", "bonds_angstrom": {"N209": 1.001}}, {"atom": "H212", "bonds_angstrom": {"Si89": 1.492}}, {"atom": "Si89", "bonds_angstrom": {"H212": 1.492, "O107": 1.632, "Si86": 2.261, "Si83": 2.298}, "bond_angles_degrees": [97.8, 104.8, 106.6, 107.0, 110.7, 129.0]}, {"atom": "Si104", "bonds_angstrom": {"O196": 1.665, "O144": 1.666, "N209": 1.708, "Si96": 2.33}, "bond_angles_degrees": [93.7, 99.9, 104.4, 112.4, 119.4, 124.4]}]}, "near_atoms_in_HSE06_angstrom": {"start": {"H212": [2.7, -0.08, 4.41], "N209": [2.92, -0.23, 3.43], "Si89": [-0.05, 0.97, -0.92], "H211": [2.64, 0.62, 2.96], "H210": [2.31, -0.97, 3.11], "Si104": [-1.55, -0.03, 0.56], "O107": [0.98, 1.97, -0.15], "Si83": [1.4, -0.34, -2.17], "Si96": [-2.69, -1.61, -0.67], "O144": [-2.58, 1.14, 1.11], "Si92": [2.79, -1.62, -0.79], "O196": [-0.95, -0.79, 1.89], "O190": [1.02, -2.56, 1.91], "O197": [0.26, 2.39, 2.3], "Si97": [0.76, 3.13, 0.95], "H106": [3.08, 0.88, 1.04], "Si86": [-1.32, 2.42, -2.25], "Si131": [-0.35, -2.1, 2.63], "Si100": [4.02, -0.16, 0.53], "Si101": [-3.66, 2.26, 0.6], "Si87": [-4.02, -0.27, -2.08], "O108": [2.28, 3.71, 0.94], "O192": [0.55, 1.06, 4.51], "Si138": [-0.07, 2.42, 3.88], "Si78": [-2.69, 1.05, -3.51], "O204": [0.06, -1.61, 4.12], "Si134": [-0.1, -0.31, 5.08], "Si105": [5.31, -1.21, 2.15], "O200": [4.9, -2.32, 3.29], "O183": [3.09, -2.52, 5.21], "O145": [0.65, -0.6, 6.47], "O172": [4.56, 1.86, 4.54], "Si117": [4.64, -2.13, 4.89], "O206": [5.04, -0.63, 5.34]}, "top, those over 0.1 Å from the start": {"H212": [0.0, 0.0, 0.0], "N209": [0.07, -0.06, 1.24], "Si89": [-0.01, 1.1, -1.29], "H211": [0.41, 0.86, 1.51], "H210": [0.66, -0.78, 1.63], "Si104": [-1.68, -0.33, 1.2], "O107": [0.84, 2.11, -0.25], "Si83": [1.56, -0.22, -2.27], "Si96": [-2.54, -1.55, -0.55], "O144": [-2.51, 1.07, 1.36], "O196": [-1.67, -1.37, 2.48], "O190": [0.77, -2.64, 1.92], "O197": [0.31, 2.48, 2.3], "Si97": [0.74, 3.22, 0.9], "H106": [3.21, 0.75, 1.4], "Si86": [-1.33, 2.57, -2.39], "Si131": [-0.51, -2.44, 2.93], "Si100": [4.06, -0.21, 0.63], "Si101": [-3.59, 2.16, 0.7], "Si87": [-3.91, -0.24, -1.99], "O192": [0.62, 0.87, 4.33], "Si138": [-0.02, 2.3, 3.87], "O204": [0.12, -1.82, 4.29], "Si134": [0.01, -0.42, 5.12], "Si105": [5.42, -1.34, 2.14], "O200": [4.77, -2.35, 3.29], "O183": [2.99, -2.62, 5.18], "O145": [0.79, -0.6, 6.51], "Si117": [4.52, -2.2, 4.88], "O206": [4.87, -0.67, 5.29]}, "end, those over 0.1 Å from the start": {"H212": [-1.05, 0.36, -0.76], "N209": [0.24, -0.13, 1.21], "Si89": [0.02, 1.21, -1.36], "H211": [0.77, 0.59, 0.77], "H210": [0.62, -0.25, 2.13], "Si104": [-1.46, -0.3, 1.08], "O107": [0.8, 2.06, -0.21], "Si83": [1.54, -0.28, -2.22], "Si96": [-2.54, -1.6, -0.53], "O144": [-2.43, 1.04, 1.25], "Si92": [2.76, -1.57, -0.67], "O196": [-1.56, -1.33, 2.39], "O190": [0.84, -2.77, 2.0], "O197": [0.29, 2.53, 2.34], "H106": [3.24, 0.79, 1.4], "Si86": [-1.33, 2.66, -2.46], "Si131": [-0.46, -2.44, 2.9], "Si100": [4.08, -0.19, 0.64], "Si101": [-3.53, 2.14, 0.69], "Si87": [-3.9, -0.26, -1.98], "O192": [0.6, 0.84, 4.32], "Si138": [-0.04, 2.29, 3.89], "O204": [0.12, -1.83, 4.29], "Si134": [-0.01, -0.44, 5.12], "Si105": [5.42, -1.34, 2.15], "O200": [4.77, -2.35, 3.28], "O183": [2.98, -2.64, 5.17], "O145": [0.77, -0.61, 6.52], "Si117": [4.51, -2.21, 4.88], "O206": [4.85, -0.68, 5.3]}}, "run_times": ["r²SCAN relaxation in our DFT code (208 atoms): 37 s on 16 vCPUs (AMD EPYC).", "r²SCAN single point with a search for lower states in our DFT code, 4 runs (208 to 212 atoms): 67 to 317 s each on 16 vCPUs (AMD EPYC, Intel Xeon).", "sketches of the reaction's routes from a model of springs: 5 s on 2 vCPUs (AMD EPYC).", "searches for saddles and their ends with a learned potential, and not DFT (212 atoms): 106 s on one shared H100.", "r²SCAN single point in our DFT code, 2 runs (212 atoms): 31 to 39 s each on 16 vCPUs (AMD EPYC, Intel Xeon 6975P-C).", "r²SCAN relaxation of a reaction's end in our DFT code, 6 runs (212 atoms): 63 to 256 s each on 16 vCPUs (AMD EPYC, Intel Xeon, Intel Xeon 6975P-C).", "r²SCAN elastic band in our DFT code, 2 runs (212 atoms): 1,151 to 1,752 s each on 16 vCPUs (Intel Xeon).", "HSE06 relaxation in our DFT code (208 atoms): 17 s on one H200.", "HSE06 single point with a search for lower states in our DFT code (208 atoms): 27 s on one H200.", "HSE06 relaxation of a reaction's end in our DFT code, 2 runs (212 atoms): 318 to 360 s each on 16 vCPUs (Intel Xeon).", "HSE06 elastic band in our DFT code (212 atoms): 3,231 s on 16 vCPUs (AMD EPYC).", "HSE06 single point with a search for lower states in our DFT code, 3 runs (212 atoms): 1,490 to 2,291 s each on 16 vCPUs (Intel Xeon).", "HISS single point with a search for lower states in our DFT code, 3 runs (212 atoms): 1,261 to 3,707 s each on 16 vCPUs (Intel Xeon).", "HISS single point with a search for lower states in our DFT code (208 atoms): 50 s on one H200.", "RPBE single point with a search for lower states in our DFT code, 4 runs (208 to 212 atoms): 53 to 147 s each on 16 vCPUs (AMD EPYC, Intel Xeon).", "r²SCAN+rVV10 single point with a search for lower states in our DFT code, 4 runs (208 to 212 atoms): 80 to 251 s each on 16 vCPUs (AMD EPYC, Intel Xeon).", "r²SCAN displacements of hydrogen in our DFT code, 3 runs (212 atoms): 88 to 250 s each on 16 vCPUs (AMD EPYC, Intel Xeon)."]}